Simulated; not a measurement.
{"film": "amorphous InGaZnO₄ (cooled at 3 K/ps)", "defect": "two H in an oxygen vacancy", "method": "Plane-wave PAW DFT in VASP 6.6.1, with the potentials In_d, Ga_d_GW, Zn, O and H, at 450 eV, in a periodic amorphous cell of about 72 metal atoms, made self-consistent at the one k-point (¼, ¼, ¼). Each run begins with a rough one in PBEsol, which in a charged cell gives a BRMIX warning, as it starts from neutral atoms. Every run is a single point at a structure that r²SCAN relaxed in our DFT code, in a cell that a learned potential had quenched. A defect's structure is a minimum from a search about one site. It needn't be the lowest there, nor its charge the stable one. The cell has one defect for about 100 O, and a uniform background cancels any charge. Its O are matched to the perfect film's by the least movement, which also names any vacant site, and a distance from the defect is from the nearest of that site and its H. r²SCAN and LAK are meta-GGAs, and HSE06 is a screened hybrid. A shift is a core electron's binding energy, as XPS sees it, less its element's mean in the perfect cell. An initial-state shift has no hole, and is that of the depth of r²SCAN's 1s level, for the metals too. A shift with the hole comes from the cost in total energy of taking an electron from one atom's O 1s, In 3d, Ga 2p or Zn 2p shell and out of the cell, while the valence electrons relax, without spin, and the atoms and the other core electrons are held. That cost less the 1s level's depth is set against its mean over eight O, or two atoms of that metal, drawn at random from the perfect cell, and the difference is added to the initial-state shift. A defect's cell is aligned with the perfect one on the levels of the half of the atoms that lie furthest from the defect. The atoms described are any hydroxyl's O, the nearest metal to any H on metal and, where electrons are trapped, the nearby metal or pair of metals whose spheres gain most s electrons in r²SCAN. Beside an H, those must also match the metals that hold the electrons in our DFT code. If that leaves no O or no metal, the most changed one is added, which is that within 4 Å whose 1s level the defect moves most, up or down. In, Ga and Zn count as bonded to O within 2.65, 2.35 and 2.5 Å, and to H within 2.45, 2.2 and 2.25, and H to O within 1.3.", "film's_making": "The film is modelled by 8 cubic, periodic and stoichiometric cells of 168 atoms, with no surface and no hydrogen of their own. A learned potential cooled each from a melt, at 3 K/ps from 1,900 to 700 K, at no pressure. r²SCAN relaxed the cells to zero pressure, though a cube keeps a shear stress of about 1 GPa, and aged them: it put a vacancy (neutral, and +2) or a proton at each O, or a hydride beside each metal atom, relaxed, undid that and relaxed again, and kept any form that was over 0.04 eV lower with no O–O or metal–metal bond. A wider search can still find lower ones. A sputtered or ALD film isn't made so, and its structure may differ.", "known_errors": "An initial-state shift can have the wrong sign beside a defect: in our first 450 or so defects, r²SCAN's hole added 0.4 to 1.0 eV at a hydroxyl, and took 0.3 to 1.0 eV from a metal with trapped electrons, 0.2 ± 0.1 from a hydride's metal and 0.1 ± 0.2 from an O beside a vacancy. Beside a charged defect that was alone, with no free carriers, the shifts would be roughly 0.2 eV higher for each positive charge and lower for each negative one, which can be 100% of them, and that isn't added. The few drawn atoms leave the zero of the shifts with a hole unsure by about 0.04 eV, or 8% of a shift of 0.5 eV. In five defects' cells, a cutoff of 600 eV or four k-points moved r²SCAN's shifts by at most 0.01 eV, or 2% of their mean size. Between gases, such shifts were within about 5% of those of PySCF with all electrons, though each metal had only two or three gases. No larger cell was tried, and no second code has repeated a film.", "lab_check": "Against hydroxyls' measured O 1s shifts in eight crystalline hydroxides and oxyhydroxides, r²SCAN's were 14% (0.16 eV) off on average, mostly too small, which passes our bar of 25%. LAK's and HSE06's were 12% off. In amorphous InGaZnO₄, ZnGa₂O₄ and ZnAl₂O₄, seven separations of O 1s from a metal's line, less the same in that metal's own oxide, were 92% (0.23 eV) off in r²SCAN, which misses that bar, though the sources themselves scatter by 0.1 to 0.3 eV. The shifts of metal–metal bonds in GaSe and InSe had the right sign and were 33% too small, but are too few for a test. No shift at a vacancy or a hydride was checked.", "series": "XPS shifts: pairs of H in oxygen vacancies in amorphous InGaZnO₄ (cooled at 3 K/ps)", "cell": {"name": "cell 4, site 88", "atoms_with_no_defect": "In24 Ga24 Zn24 O96", "side_Å": 12.76, "film's_density_g/cm³": 5.88}, "charge": "0", "hydrogen_is": "two H on metals", "metals_about_the_vacant_site_in_the_perfect_film": "In2Ga", "atoms_within_4_Å_of_the_defect_or_described_below,_by_their_numbers_in_this_cell,_xyz_in_Å": "the vacant site: 1.78 -0.02 -1.94; H 167: 0.00 0.00 0.00; H 168: 1.90 0.28 -1.99; Zn 62: -0.34 -1.48 -0.19; Ga 47: 1.97 1.57 -0.95; In 2: 1.80 0.18 -3.96; In 20: 3.24 -1.99 -1.62; O 137: -1.05 0.08 2.40; O 84: 0.39 2.35 -1.36; O 122: 3.43 -1.17 -3.63; O 129: 2.21 1.36 0.84; O 103: 4.23 -0.43 -0.61; O 133: 2.07 -1.94 0.28; O 118: 3.50 1.55 -4.00; Ga 30: -0.98 2.74 -0.14; O 135: -1.44 0.52 -2.49; O 165: -2.49 1.60 0.05; Ga 40: -2.73 0.31 -1.19; O 96: 3.37 2.82 -1.36; O 125: -2.69 -1.31 -0.32; O 99: -0.55 -2.23 -2.04; In 6: 0.57 1.40 2.71; O 152: 0.20 -1.15 -4.60; O 128: 0.40 1.70 -4.65; O 88: -0.47 2.95 1.58; Ga 33: -1.15 -1.04 -3.38; O 119: -0.47 -3.41 0.42; Zn 51: -2.67 1.15 1.92; In 4: 3.23 -0.50 1.29; O 109: 2.02 -0.14 3.08; In 19: 5.17 0.21 -3.75; O 132: 2.27 -3.72 -2.18; Ga 34: 3.37 3.34 -3.61; Ga 32: 1.26 -3.38 1.12; In 11: -1.00 2.54 -3.10", "atoms": [{"line": "O 1s of atom 137", "is": "the most changed O within 4 Å", "neighbours_(and_how_many_O_each_metal_has)": "Zn at 2.00 Å (4 O), In at 2.02 Å (5 O), In at 2.11 Å (6 O)", "from_the_defect_Å": 2.62, "in_the_perfect_film": "Zn at 2.00 Å (5 O), In at 2.06 Å (5 O), In at 2.20 Å (6 O)", "moved_from_there_Å": 0.88, "initial-state_shift_in_r²SCAN_eV": -0.47, "of_which_the_change_from_the_perfect_film_eV": -0.35, "shift_with_the_hole_eV": {"r²SCAN": -0.68, "LAK": -0.68, "HSE06": -0.69}}, {"line": "Zn 2p of atom 62", "is": "the nearest metal to an H on metal", "neighbours": "O at 2.01, 2.02, 2.36 and 2.50 Å; H at 1.53 Å; nearest metal Ga at 2.80 Å", "from_the_defect_Å": 1.53, "in_the_perfect_film": "O at 2.00, 2.07, 2.09, 2.22 and 2.27 Å; nearest metal Ga at 2.74 Å", "moved_from_there_Å": 0.39, "initial-state_shift_in_r²SCAN_eV": 0.31, "of_which_the_change_from_the_perfect_film_eV": -0.07, "shift_with_the_hole_eV": {"r²SCAN": -0.07, "LAK": -0.07, "HSE06": -0.15}}, {"line": "Ga 2p of atom 47", "is": "the nearest metal to an H on metal", "neighbours": "O at 1.81, 1.82 and 1.92 Å; H at 1.66 Å; nearest metal Zn at 3.05 Å", "from_the_defect_Å": 1.66, "in_the_perfect_film": "O at 1.82, 1.84, 1.84 and 1.93 Å; nearest metal Zn at 3.05 Å", "moved_from_there_Å": 0.1, "initial-state_shift_in_r²SCAN_eV": 0.42, "of_which_the_change_from_the_perfect_film_eV": 0.46, "shift_with_the_hole_eV": {"r²SCAN": 0.22, "LAK": 0.2, "HSE06": 0.22}}], "other_atoms_within_4_Å": {"columns": "the atom (and its neighbours), its distance from the defect in Å, its initial-state shift in r²SCAN, and the change in that from the perfect film, in eV", "rows": ["In 2 (5 O and 1 H, was 6 O) 1.98 0.54 0.40", "In 20 (5 O, was 6 O) 2.48 0.26 0.27", "O 84 (InGa2) 2.63 -0.33 0.11", "O 122 (In4, was In4Zn) 2.63 0.14 0.07", "O 129 (In2GaZn) 2.73 0.06 -0.01", "O 103 (In3) 2.80 -0.26 0.21", "O 133 (In2GaZn) 2.85 -0.04 -0.22", "O 118 (In2GaZn) 2.87 0.31 -0.05", "Ga 30 (4 O) 2.91 -0.21 0.03", "O 135 (InGa2) 2.92 0.16 0.04", "O 165 (Ga2Zn) 2.97 0.12 -0.06", "Ga 40 (4 O) 2.99 0.14 -0.02", "O 96 (Ga3Zn) 3.00 0.55 -0.01", "O 125 (In2GaZn) 3.01 0.37 -0.19", "O 99 (In2GaZn) 3.07 -0.07 -0.04", "In 6 (6 O) 3.11 -0.25 -0.08", "O 152 (In3Ga) 3.29 0.30 0.09", "O 128 (In3Zn) 3.37 0.26 0.10", "O 88 (InGaZn) 3.38 -0.29 -0.06", "Ga 33 (4 O) 3.42 0.15 0.09", "O 119 (InGaZn) 3.46 -0.21 0.11", "Zn 51 (4 O) 3.48 -0.16 -0.41", "In 4 (6 O) 3.51 -0.09 0.03", "O 109 (In2Zn2) 3.68 -0.09 0.10", "In 19 (6 O) 3.72 0.10 0.09", "O 132 (In2Zn) 3.74 -0.43 0.03", "Ga 34 (5 O) 3.76 0.26 -0.07", "Ga 32 (4 O) 3.78 -0.26 -0.02", "In 11 (6 O) 3.84 0.30 0.05"]}, "initial-state_shifts_in_r²SCAN_of_the_cell's_95_O": {"mean_change_from_the_perfect_film_of_the_18_within_4_Å_eV": -0.01, "greatest_eV": {"here": 0.86, "at_the_same_sites_in_the_perfect_film": 0.93}, "number_over_+0.8_eV": {"here": 2, "at_the_same_sites_in_the_perfect_film": 2}}, "mean_seconds_for_one_hole_on_16_vCPUs,_with_the_last_two_starting_from_r²SCAN's_orbitals": {"the start in PBEsol": 235, "r²SCAN": 375, "LAK": 410, "HSE06": 2641}, "run_times": ["r²SCAN ground state, with core levels and field gradients, in VASP, 2 runs (168 to 169 atoms): 397 to 926 s each on 16 vCPUs (AMD EPYC, Intel Xeon).", "single points with a core hole in r²SCAN, then LAK, then HSE06, in VASP, 3 runs (169 atoms): 3,588 to 3,729 s each on 16 vCPUs (AMD EPYC, Intel Xeon).", "LAK ground state, with core levels and field gradients, in VASP (169 atoms): 754 s on 16 vCPUs (AMD EPYC).", "HSE06 ground state, with core levels and field gradients, in VASP (169 atoms): 3,191 s on 16 vCPUs (AMD EPYC)."]}